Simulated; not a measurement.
{"formula": "Cu2Al3", "space_group": "R-3m", "property": "plasma frequency and Fermi velocity", "method": {"name": "r²SCAN", "program": "The DFT code and BoltzTraP2 26.3.1", "known_error": "In our tests on 28 metals, its plasma frequencies missed the measured ones by 13% in the median and were mostly too high, most of all in the magnets Fe and FeSn, at 1.7 and 2.6 times the measured."}, "notes": ["BoltzTraP2 interpolated the bands from 6860 irreducible k-points. The sums over the Fermi surface are at 300 K, without spin–orbit coupling. The plasma frequency is Drude's, unscreened. All electrons are taken to have one mean free path λ, which isn't calculated. Correlations that make electrons heavier are left out."], "caution": "The crystal's structure or ground state is in some doubt; see the notes after the results.", "values": {"plasma_frequency_eV": 7.12, "rms_fermi_velocity_1e5_m_per_s": 9.57, "resistivity_times_mean_free_path_1e-16_ohm_m2": 9.93, "lowest_plasma_frequency_eV": 5.49, "highest_plasma_frequency_eV": 7.81, "resistivity_times_mean_free_path_along_best_axis_1e-16_ohm_m2": 8.5, "resistivity_times_mean_free_path_along_worst_axis_1e-16_ohm_m2": 14.9}, "structure": {"cell": {"a": 2.796, "c": 30.788}, "sites": [["Cu", "6c", 0, 0, 0.3987], ["Al", "3a", 0, 0, 0], ["Al", "6c", 0, 0, 0.2036]], "relaxed_in": "r²SCAN", "starting_structure": "a calculated one from the Alexandria database"}, "ground_state": {"method": "r²SCAN", "program": "dft", "energy_above_hull_meV_per_atom": 122, "magnetic_order": "none"}, "notes_on_the_results": {"notes": ["The plasma frequency is 7.81 eV in the ab plane and 5.49 along c, with a root mean square of 7.12. On their own k-mesh, these sums have 0.29 states per eV and atom at the Fermi level.", "The resistivity times λ is 8.50 × 10⁻¹⁶ Ω m² in the ab plane and 14.9 along c, with a harmonic mean of 9.93.", "The remaining notes are on the crystal's structure and ground state.", "Another structure of this formula, one from the Materials Project in space group P-3m1, lies 92 meV per atom below the crystal."]}, "run_times": {"this_property": ["r²SCAN single point with band energies, 6 runs (5 atoms, 675 k-points): from 10 s (bands at 132 k-points) to 18 s (bands at 320 k-points) on 4 vCPUs (Intel Xeon), summing to 90 s.", "r²SCAN single point with band energies, 7 runs (5 atoms, 675 k-points): from 9 s to 18 s (both of those: bands at 1,715 k-points) on 16 vCPUs (Intel Xeon), summing to 91 s.", "BoltzTraP2, band interpolation and Boltzmann transport, 4 runs (5 atoms, 4 bands): from 8 s (299 irreducible k-points) to 31 s (2,236 irreducible k-points) on 4 vCPUs (AMD EPYC), summing to 57 s.", "BoltzTraP2, band interpolation and Boltzmann transport (5 atoms, 4 bands, 6,860 irreducible k-points): 2.9 min on 32 vCPUs (AMD EPYC).", "Together these used 2.1 vCPU-hours."]}}